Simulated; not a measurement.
{"material": "amorphous SiO₂/largely crystalline HfO₂ with an oxide layer of 50% Be and 50% V", "family": "dipole layers between amorphous silica and largely crystalline hafnia", "design": {"dopant": "V", "codopant": "Be", "share": 50}, "added_cations_1e14_per_cm2": {"Be": 3.63, "V": 3.63}, "method": "Learned potentials made this structure. NEP89 quenched the two films, and PET-MAD relaxed them, and then, with every mass set to 25 u, melted the middle of the stack at 5000 K, held it at 3200 K for 4.5 ps, cooled it to 1400 K in 9 ps and then to 100 K, and relaxed it. r²SCAN at 500 eV (PAW, Γ point, dipole correction) then relaxed it for up to 12 steps, towards 0.12 eV/Å. Atoms tagged 0 stayed where the potentials put them, and those tagged 2 moved as one body. The undoped stacks' and crystalline oxides' values were calculated beforehand in the DFT code, with the same PAW files. A threshold shift is the vacuum step of a blank, which is the same stack with a layer of HfO₂, less this stack's.", "check_against_measurements": "This method missed its check: for six elements, differences between mean shifts were 0.32 V off, where 0.25 was allowed and predicting no change gives 0.44. That supports a large change's direction, and not its size. The other quantities are unchecked. No measured shift was compared for Be. No measured shift was compared for V.", "limits": "There is no silicon channel, gate metal or fixed charge, and the layer was put at the interface by hand. The potentials have no explicit long-range electrostatics. PET-MAD's energies favour large dipoles more than r²SCAN's do, so it probably exaggerates differences between layers. The slab's free faces can set its gap. The melt's height is fixed by an assumed volume for each oxide, which the added thickness mostly repeats.", "note": "This is one small glass. Its step scatters from glass to glass by 0.6 to 1.2 V, depending on the layer, so only the mean of many is a prediction. A state's shares are as the DFT code divides it among the atoms, and another division would give other shares.", "zero_of_the_shifts": "The blank only adds HfO₂ to HfO₂, which should shift nothing, yet its vacuum step lies 0.26 ± 0.05 V from that of the stack with no layer, for an unknown cause. So the zero of these shifts is unsure by about that much, and those from the blank were mostly more negative than the measured ones.", "threshold_shift_of_all_cells_V": {"mean": 0.004, "standard_error": 0.084, "cells": 123, "mean_from_the_stack_with_no_layer": 0.261}, "r2SCAN": {"vacuum_step_hafnia_less_silica_eV": -2.272, "slab_gap_eV": 1.964, "highest_filled_state_shares": {"Si": 0.03, "O": 0.95, "Hf": 0.0, "Be": 0.01, "V": 0.0}, "lowest_empty_state_shares": {"Si": 0.0, "O": 0.22, "Hf": 0.01, "Be": 0.0, "V": 0.75}, "threshold_shift_V": 0.879, "largest_force_left_eV_per_angstrom": 0.114, "dopants": {"Be": {"effective_coordination_number": 3.13, "oxygen_bond_angstrom": 1.568, "share_of_its_oxygens_on_Si": 0.38, "share_of_its_oxygens_on_Hf": 0.46}, "V": {"effective_coordination_number": 3.7, "oxygen_bond_angstrom": 1.718, "share_of_its_oxygens_on_Si": 0.13, "share_of_its_oxygens_on_Hf": 0.6}}, "Si_O_Si_bridges": 44, "oxygens_on_one_Si": 8, "O_O_bonds": 0}, "structure_from_the_learned_potentials": {"cell_angstrom": [10.5, 10.5, 29.0], "elements": "Si O O O O O O O O O Si Si O Si O O O O O Si O O Si Si Si O O Si O O O O O Si Si Si Si O O O Si O Si O O Si O Si O O O O O O O Si Si O O Si O Si Si O O Si O O O O O Si Hf Hf O Hf Hf O O O Hf O Hf O O O O O O O O O O O Hf Hf O O O O O O O O O O O Hf O O O Hf O Hf Hf O Hf O O Hf O Hf Hf O O Hf O O Hf O O Hf Hf O Hf O O O Hf O Hf O O Hf O O O O Be O O O O O V O V Be V O O O V O Be Be", "tags": "0100100000001111101000011001101000111101010101101010101100100110000111101112121222122222222111221122211212211212121112121222111221112121111212211111111111111111111111", "positions_angstrom": [[1.001, 0.464, 6.372], [1.115, 0.811, 13.314], [0.733, 9.462, 5.745], [10.414, 1.648, 6.031], [4.954, 0.614, 12.432], [9.079, 9.995, 8.709], [3.467, 5.588, 7.584], [7.79, 6.24, 5.384], [2.524, 7.428, 5.759], [0.857, 7.606, 7.697], [3.625, 1.691, 6.836], [9.263, 5.832, 5.967], [9.954, 2.365, 12.15], [4.344, 9.726, 11.826], [9.431, 2.245, 17.537], [7.414, 1.699, 12.832], [6.834, 6.413, 11.786], [1.061, 4.887, 7.934], [1.499, 9.01, 14.468], [0.24, 6.236, 8.327], [2.949, 3.075, 7.322], [9.174, 3.035, 8.064], [0.988, 7.881, 6.095], [8.102, 5.532, 11.275], [3.479, 2.919, 10.755], [4.939, 6.402, 5.436], [7.831, 2.153, 6.006], [0.791, 1.485, 11.857], [0.555, 6.216, 9.891], [4.55, 7.909, 7.516], [4.642, 2.01, 10.08], [6.599, 3.22, 8.064], [0.977, 0.293, 7.978], [2.572, 4.368, 8.197], [8.375, 2.643, 11.904], [0.108, 10.142, 9.286], [0.154, 7.354, 10.978], [7.393, 8.92, 10.548], [10.41, 6.859, 5.374], [5.38, 8.507, 12.212], [3.802, 6.824, 6.551], [7.959, 2.385, 10.338], [9.294, 2.764, 6.44], [7.975, 4.871, 9.764], [5.089, 1.95, 6.168], [6.322, 7.789, 11.108], [2.952, 4.055, 9.73], [7.906, 3.385, 9.041], [2.162, 2.217, 11.383], [3.947, 0.714, 8.069], [5.341, 2.45, 14.24], [9.305, 6.053, 7.591], [0.36, 0.631, 10.546], [6.349, 5.993, 7.546], [1.003, 7.516, 12.293], [6.047, 1.106, 13.502], [7.565, 9.588, 9.04], [6.233, 4.165, 5.609], [0.245, 8.708, 10.053], [6.339, 5.727, 5.939], [6.504, 0.295, 8.814], [4.956, 0.615, 9.3], [1.402, 0.166, 14.777], [2.498, 0.951, 5.924], [7.126, 8.416, 8.021], [6.422, 2.822, 6.477], [9.533, 4.225, 5.714], [8.184, 4.229, 12.254], [5.545, 7.225, 9.804], [4.31, 3.619, 11.968], [4.467, 9.888, 10.216], [5.906, 7.376, 8.251], [1.827, 2.854, 19.495], [8.716, 3.158, 19.401], [8.815, 5.883, 15.419], [8.793, 7.123, 23.197], [5.4, 8.626, 19.472], [1.789, 8.377, 21.613], [3.479, 9.294, 19.993], [1.792, 0.403, 21.807], [3.542, 9.789, 22.096], [5.292, 8.377, 21.615], [6.853, 5.853, 18.553], [0.045, 5.973, 23.62], [3.542, 3.166, 23.568], [8.792, 5.651, 21.811], [0.042, 8.413, 23.569], [5.29, 3.127, 21.611], [7.038, 3.165, 23.567], [7.041, 8.416, 23.572], [3.543, 0.726, 23.621], [2.17, 9.134, 17.64], [3.656, 1.689, 19.233], [7.169, 7.268, 19.855], [3.542, 4.538, 22.096], [0.042, 9.788, 22.099], [1.834, 4.155, 17.926], [2.551, 3.79, 13.933], [0.043, 3.165, 23.566], [7.041, 0.726, 23.626], [1.792, 3.128, 21.611], [7.133, 1.96, 19.268], [0.098, 4.27, 19.874], [3.543, 5.976, 23.624], [4.967, 6.766, 18.7], [8.791, 8.378, 21.615], [5.294, 0.402, 21.807], [2.247, 7.95, 16.052], [3.492, 4.162, 19.977], [5.291, 5.652, 21.808], [2.157, 6.514, 19.03], [7.042, 9.788, 22.101], [10.308, 1.723, 19.74], [1.794, 7.123, 23.195], [5.38, 2.765, 19.519], [3.415, 6.329, 16.448], [5.072, 6.496, 15.277], [8.791, 0.401, 21.812], [6.629, 5.836, 16.481], [5.293, 1.873, 23.195], [7.064, 9.728, 19.96], [8.792, 1.874, 23.196], [5.292, 7.123, 23.197], [7.04, 5.976, 23.621], [7.085, 4.4, 19.998], [3.497, 0.402, 17.515], [6.208, 10.49, 14.623], [0.043, 0.726, 23.622], [1.793, 1.875, 23.194], [8.071, 7.578, 17.6], [0.067, 9.596, 19.982], [1.651, 8.383, 19.531], [7.041, 4.539, 22.096], [9.339, 9.991, 17.782], [0.043, 4.539, 22.096], [4.238, 8.366, 15.201], [0.145, 0.343, 15.802], [9.21, 6.704, 11.386], [8.731, 8.605, 19.41], [1.795, 5.653, 21.805], [0.279, 5.652, 18.178], [3.538, 8.416, 23.566], [8.791, 3.127, 21.613], [3.562, 5.32, 18.222], [0.768, 6.775, 16.62], [6.631, 7.858, 14.955], [7.285, 3.362, 16.069], [1.54, 1.297, 18.034], [9.61, 9.829, 16.225], [4.968, 9.646, 17.826], [5.355, 4.197, 18.106], [2.893, 9.411, 12.296], [2.756, 0.525, 15.613], [4.433, 5.736, 13.575], [8.128, 7.369, 15.84], [9.148, 8.626, 15.413], [4.077, 4.024, 13.648], [7.971, 4.826, 16.308], [10.311, 0.986, 18.142], [10.256, 7.194, 19.3], [4.632, 4.305, 15.608], [5.044, 1.784, 17.013], [5.658, 2.98, 15.98], [8.715, 4.823, 17.919], [5.625, 9.118, 14.894], [1.807, 8.6, 12.909]]}, "structure_after_r2SCAN": {"cell_angstrom": [10.5, 10.5, 29.0], "elements": "Si O O O O O O O O O Si Si O Si O O O O O Si O O Si Si Si O O Si O O O O O Si Si Si Si O O O Si O Si O O Si O Si O O O O O O O Si Si O O Si O Si Si O O Si O O O O O Si Hf Hf O Hf Hf O O O Hf O Hf O O O O O O O O O O O Hf Hf O O O O O O O O O O O Hf O O O Hf O Hf Hf O Hf O O Hf O Hf Hf O O Hf O O Hf O O Hf Hf O Hf O O O Hf O Hf O O Hf O O O O Be O O O O O V O V Be V O O O V O Be Be", "tags": "0100100000001111101000011001101000111101010101101010101100100110000111101112121222122222222111221122211212211212121112121222111221112121111212211111111111111111111111", "positions_angstrom": [[1.001, 0.464, 6.372], [1.126, 0.949, 13.251], [0.733, 9.462, 5.745], [10.414, 1.648, 6.031], [5.124, 0.645, 12.402], [9.079, 9.995, 8.709], [3.467, 5.588, 7.584], [7.79, 6.24, 5.384], [2.524, 7.428, 5.759], [0.857, 7.606, 7.697], [3.625, 1.691, 6.836], [9.263, 5.832, 5.967], [10.059, 2.528, 12.024], [4.413, 9.786, 11.827], [9.514, 2.514, 17.45], [7.584, 1.737, 12.838], [6.876, 6.444, 11.787], [1.061, 4.887, 7.934], [1.554, 9.215, 14.431], [0.24, 6.236, 8.327], [2.949, 3.075, 7.322], [9.174, 3.035, 8.064], [0.988, 7.881, 6.095], [8.144, 5.565, 11.264], [3.56, 2.967, 10.71], [4.939, 6.402, 5.436], [7.831, 2.153, 6.006], [0.853, 1.58, 11.774], [0.575, 6.254, 9.891], [4.55, 7.909, 7.516], [4.704, 2.043, 10.042], [6.599, 3.22, 8.064], [0.977, 0.293, 7.978], [2.572, 4.368, 8.197], [8.461, 2.714, 11.87], [0.108, 10.167, 9.276], [0.192, 7.4, 10.98], [7.4, 8.932, 10.55], [10.41, 6.859, 5.374], [5.384, 8.517, 12.204], [3.802, 6.824, 6.551], [7.966, 2.403, 10.344], [9.294, 2.764, 6.44], [8.006, 4.882, 9.766], [5.089, 1.95, 6.168], [6.333, 7.802, 11.101], [2.977, 4.096, 9.722], [7.906, 3.385, 9.041], [2.269, 2.227, 11.335], [3.947, 0.714, 8.069], [5.471, 2.612, 14.111], [9.305, 6.053, 7.591], [0.383, 0.679, 10.516], [6.349, 5.993, 7.546], [1.073, 7.627, 12.273], [6.178, 1.218, 13.467], [7.565, 9.588, 9.04], [6.233, 4.165, 5.609], [0.258, 8.748, 10.054], [6.339, 5.727, 5.939], [6.504, 0.295, 8.814], [4.969, 0.631, 9.284], [1.468, 0.379, 14.719], [2.498, 0.951, 5.924], [7.126, 8.416, 8.021], [6.422, 2.822, 6.477], [9.533, 4.225, 5.714], [8.213, 4.278, 12.264], [5.555, 7.228, 9.807], [4.42, 3.709, 11.875], [4.486, 9.919, 10.218], [5.906, 7.376, 8.251], [1.904, 3.187, 19.362], [8.792, 3.496, 19.264], [8.926, 6.153, 15.286], [8.862, 7.501, 23.05], [5.472, 8.96, 19.328], [1.858, 8.755, 21.465], [3.552, 9.682, 19.84], [1.862, 0.78, 21.66], [3.611, 10.167, 21.949], [5.361, 8.755, 21.467], [6.916, 6.189, 18.383], [0.114, 6.351, 23.473], [3.611, 3.544, 23.42], [8.861, 6.028, 21.664], [0.111, 8.791, 23.422], [5.36, 3.504, 21.464], [7.107, 3.543, 23.42], [7.11, 8.793, 23.425], [3.612, 1.104, 23.474], [2.266, 9.423, 17.516], [3.731, 2.052, 19.1], [7.232, 7.603, 19.702], [3.611, 4.916, 21.949], [0.111, 10.166, 21.952], [1.902, 4.476, 17.81], [2.656, 3.858, 13.853], [0.112, 3.542, 23.418], [7.11, 1.104, 23.478], [1.862, 3.506, 21.464], [7.21, 2.313, 19.16], [0.163, 4.635, 19.748], [3.612, 6.353, 23.476], [5.036, 7.108, 18.558], [8.86, 8.755, 21.467], [5.363, 0.78, 21.66], [2.392, 8.196, 15.965], [3.57, 4.512, 19.849], [5.36, 6.03, 21.661], [2.233, 6.864, 18.895], [7.111, 10.166, 21.954], [10.38, 2.081, 19.661], [1.863, 7.5, 23.047], [5.457, 3.134, 19.372], [3.547, 6.528, 16.277], [5.168, 6.707, 15.045], [8.86, 0.779, 21.665], [6.73, 6.104, 16.309], [5.362, 2.251, 23.048], [7.129, 10.07, 19.815], [8.861, 2.251, 23.049], [5.361, 7.501, 23.05], [7.11, 6.354, 23.474], [7.156, 4.759, 19.853], [3.581, 0.71, 17.417], [6.318, 10.702, 14.677], [0.112, 1.103, 23.474], [1.862, 2.252, 23.047], [8.117, 7.879, 17.447], [0.139, 9.987, 19.803], [1.716, 8.731, 19.388], [7.11, 4.917, 21.949], [9.34, 10.307, 17.664], [0.112, 4.916, 21.948], [4.346, 8.588, 15.099], [0.232, 0.607, 15.751], [9.263, 6.725, 11.418], [8.785, 8.932, 19.25], [1.864, 6.03, 21.657], [0.352, 5.977, 18.047], [3.607, 8.794, 23.419], [8.86, 3.505, 21.465], [3.635, 5.66, 18.101], [0.896, 7.026, 16.482], [6.734, 8.082, 14.763], [7.41, 3.623, 15.956], [1.604, 1.589, 17.953], [9.647, 10.136, 16.122], [5.055, 9.946, 17.664], [5.419, 4.546, 17.961], [2.95, 9.576, 12.322], [2.836, 0.77, 15.518], [4.392, 5.916, 13.415], [8.214, 7.637, 15.679], [9.215, 8.927, 15.304], [4.159, 4.178, 13.531], [8.072, 5.104, 16.182], [10.379, 1.259, 18.093], [10.338, 7.563, 19.141], [4.809, 4.535, 15.413], [5.132, 2.096, 16.911], [5.798, 3.205, 15.81], [8.798, 5.126, 17.776], [5.73, 9.332, 14.873], [1.835, 8.76, 12.872]]}, "run_times": ["melt and quench of 2 cells with the learned potential PET-MAD, 64 runs (166 atoms): 1,975 to 5,824 s each on 4 vCPUs (AMD EPYC, Intel Xeon).", "r²SCAN relaxation, 127 runs (166 atoms): 112 to 1,187 s each on 16 vCPUs (AMD EPYC, Intel Xeon).", "HSE06 single point, 4 runs (166 atoms): 580 to 856 s each on 16 vCPUs (AMD EPYC, Intel Xeon)."]}